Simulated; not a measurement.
{"formula": "VTe2", "space_group": "C2/m", "property": "magnetocrystalline anisotropy and orbital moments", "method": {"name": "r²SCAN with spin–orbit coupling, in the projected form, by second variation, summed by tetrahedra", "program": "dft", "known_error": "On 20 ferromagnetic metals in our tests, given their measured structures and orders, it had the measured easy direction for 16 and the anisotropy constant within a factor of two for 10, but another order can reverse its sign. r²SCAN has no unique form for spins that can tilt. On 60 random magnets with small cells, in the DFT code but with smearing, older PAW data and coarser k-meshes, the spin–orbit part in its multicollinear form, which we trust less, differed from the projected form's by a median of 21%, and had the other sign for 6. In the projected form, second variation came within 10% of self-consistent runs for 56 of the 58 of those that had both."}, "notes": ["These values belong to the calculated collinear order, which may well not be the real one, and another order would have others.", "The anisotropy is for 0 K, and includes the dipolar energy. We haven't tested the orbital moments against measurements.", "An element's sites are numbered as they come in the structure.", "The remaining notes are on the crystal's structure and ground state.", "A crystal with this formula and space group has been made, but this one began from another, predicted structure, and needn't have the same arrangement of atoms.", "r²SCAN+rVV10 can give a metal moments that are too large, or that the real one lacks, and can choose the wrong order.", "r²SCAN's large moments on V made several metals' volumes over 5% too large in our tests."], "caution": "Some of these results are doubtful; see the notes after them.", "structure": {"cell": {"a": 14.318, "b": 3.63, "c": 6.629, "beta": 115.93}, "sites": [["V", "4i", 0.2459, 0, 0.2815], ["Te", "4i", 0.1384, 0, 0.8185], ["Te", "4i", 0.3906, 0, 0.707]], "relaxed_in": "r²SCAN+rVV10", "starting_structure": "a calculated one from the Alexandria database"}, "values": {"anisotropy_constant_MJ_per_m3": 0.094, "anisotropy_energy_meV_per_magnetic_atom": 0.045, "easy_axis": "b", "hard_axis": "[0.40 0 1]", "direction_is_clear_of_the_k_point_error": false, "spin_magnetisation_T": 0.21, "orbital_moments_μB": {"spins along b": {"V": -0.003, "Te1": 0.003, "Te2": 0.01}, "spins along [2 0 −3]": {"V": -0.016, "Te1": 0.002, "Te2": 0.01}}}, "ground_state": {"method": "r²SCAN+rVV10", "program": "dft", "energy_above_hull_meV_per_atom": 85, "magnetic_order": "ferromagnetic", "kind_of_order_is_decided_in_this_method": false}, "notes_on_the_results": {"notes": ["Spin–orbit coupling is added to the collinear state by second variation. In r²SCAN the spin moments within atomic spheres are V 1.62, Te1 −0.13, Te2 −0.14 μB.", "The easiest direction comes out as b. Spins along [2 0 −3] cost 0.045 meV per magnetic atom more, and along [0.40 0 1], the hardest, 0.802. The barrier between the first two is K = 0.094 MJ/m³, to within about 0.112 from the k-points and how they are summed. K is too near its error, so which direction is easier isn't settled.", "In meV per magnetic atom, the energy along [2 0 −3] less that along b is made of −0.007 from spin–orbit coupling in second variation with smearing, +0.045 from removing the smearing and +0.007 from the dipolar fields between the atoms (without a sample's shape). Half the change in each element's spin–orbit energy is V −0.047, Te −0.275. That splits what two elements cause together equally between them, and would add up to the first part if second order were exact. Here the shares add up to −0.322, which is far from it, so they are at best a rough guide to which element causes the anisotropy.", "Orbital moments are means over a site's atoms, projected on orthogonalised (Löwdin) atomic orbitals, in second variation, and positive where parallel to the atom's spin.", "The anisotropy field 2|K|/M would be 1.11 T and the hardness 1.62, but no field, magnetic hardness or energy product is given as a value, since K's sign isn't settled.", "The elements' parts add up to far more than the first part, as second order isn't enough, so second variation may be far off a self-consistent result.", "The dipolar part is summed over the spin density of the run without spin–orbit coupling. It leaves out each atom's field on itself, taking an atom to be all the points that lie nearest to it.", "In its projected form, r²SCAN sees the spin density only along the direction that is being tested, so a tilt of the spins away from that direction has no exchange field.", "The finest k-mesh has 7,776 points. The directions' energies are summed on it by tetrahedra, which have no smearing but converge more slowly with the k-mesh. The density, the spin and orbital moments and the elements' shares have a Gaussian smearing of 0.1 eV. The PAW data and the cutoff, of 429 eV, are the defaults of the DFT code.", "The remaining notes are on the crystal's structure and ground state.", "The crystal lies 85 meV per atom above another structure of this formula, one built by analogy with a form of MnTe₂, in space group Pa-3.", "The magnetic order is undecided, since the lowest states are too close to rank with confidence."]}, "run_times": {"this_property": ["r²SCAN single point (6 atoms, 288 k-points, spin-polarised): 22 s on 4 vCPUs (Intel Xeon).", "NumPy and SciPy, dipolar sum over the spin density: 3 s on 4 vCPUs (Intel Xeon).", "r²SCAN single point with force-theorem magnetic anisotropy, continued from the converged state, 2 runs (6 atoms, 288 k-points, spin-polarised): 3.2 min (2,304-point k-mesh for the non-self-consistent bands) and 7.4 min (7,776-point k-mesh for the non-self-consistent bands) on 4 vCPUs (Intel Xeon).", "Together these used 44 vCPU-minutes."]}}